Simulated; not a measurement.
{"material": "A free film of monoclinic (P2₁/c) Hf0.5Zr0.5O2 with (-111) faces, 6 layers of cations thick, in a 2×1 cell, at its crystal's own lattice, bare", "series": ["A free film of monoclinic (P2₁/c) Hf0.5Zr0.5O2 with (-111) faces, 6 layers of cations thick, at its crystal's own lattice, bare. What changes is the cell, in which a larger one allows more reconstructions.", "A free film of a compound in the phase monoclinic (P2₁/c) with (-111) faces, 6 layers of cations thick, in a 2×1 cell, at its crystal's own lattice, bare. What changes is the compound.", "A free film of monoclinic (P2₁/c) Hf0.5Zr0.5O2 with (-111) faces, in a 2×1 cell, at its crystal's own lattice, bare. What changes is the thickness."], "method": "Plane-wave PAW DFT in VASP 6.6.1, with static nuclei and a 600 eV cutoff, on a neutral periodic film of Zr24Hf24O96 with 14 Å of vacuum and a dipole correction. It was cut from the crystal's r²SCAN+rVV10 structure (indexed on a cell of 5.107, 5.209 and 5.268 Å at 90.0°, 99.2° and 90.0°), with a face of 13.452 × 7.295 Å at 63.6°. Hf and Zr fill alternate planes, which cross the film. Energies are on a 1×1 k-mesh that is shifted off Γ. Levels are on a 1×2 one with Γ, which can miss a band's edge, and so are HSE06's energies, as differences from r²SCAN+rVV10's. One-shot HSE06 is HSE06's energy and levels on r²SCAN+rVV10's orbitals, without self-consistency. There is no vibrational energy, substrate or electrode. The learned potential PET-MAD, with an electrostatic term of ours, relaxed 814 arrangements of a face on 1 cut between the layers of cations, with the inside held, and then 14 whole films. With its steps, r²SCAN+rVV10 relaxed 1 structure. No larger cell was searched, and no other phase unless the film fell into it. Every atom was free, with no symmetry. The other functionals' values are single points on that structure and on its crystal's. By our own marks, a film keeps its phase if at most a twentieth of its middle layers' bonds break, as few are new, and as vectors they lie within 0.42 Å of the crystal's on average. A bond that moves by over 1.2 Å counts as broken.", "known_errors": ["r²SCAN+rVV10's bare surface energies, as means over Wulff shapes, against 17 measured on oxides, nearly all by calorimetry on powders: 28% off on average (our mark is 25%), and 7 are too large in size; the changes between them are 79% off (mark 50%), and 37 of 49 go the right way. This missed our marks. The measurements disagree too: monoclinic ZrO2 has 3.45 J/m² by its heat of solution (Radha et al., 2009), and 1.93 by that of adsorbing water (Drazin and Castro, 2015).", "r²SCAN+rVV10's shifts of the outer atoms, against 18 from diffraction on TiO2, Al2O3, MgO and ZnO: 64% off on average (our mark is 40%), and 12 are too large in size; 16 of 18 have the right sign. This missed our marks.", "The crystals' ionisation energies in HSE06, one-shot or self-consistent, against 9 from photoemission on oxides and GaN: 7% off on average (our mark is 10%), and 3 are too large in size; the changes between them are 71% off (mark 50%), and 24 of 27 go the right way. This missed our marks.", "A search with twice the effort, from another seed, found a lower form, by over 0.02 J/m², in 0 of 40 bare films that keep their phase. The largest gain was 0.00 J/m², or 0% of their mean surface energy.", "The records give the forms so found, but a film with no such start may have missed as much.", "In PBEsol, Quantum ESPRESSO's energies for each area differ from VASP's by 1.1% on average, in 82 of our bare films.", "On average over the 306 of our bare Hf0.5Zr0.5O2 films that had both, one-shot HSE06 differs from self-consistent HSE06 by 0.2% in the energy for each area, +0.05 eV (+0.6%) in the ionisation energy and +0.13 eV (+2.4%) in the gap."], "thickness_at_the_crystal's_density_nm": 1.89, "r²SCAN+rVV10_phase": "Of the 156 bonds that its middle has as cut, it has broken 0, and it has made 0 new. As vectors they lie 0.02 Å from the crystal's. The coordination there is 6.7. So it keeps its phase.", "energies": {"about": "The film's energy over that of its crystal, for the area of its two faces, so it's their mean.", "surface_energy_J_per_m2": {"r²SCAN+rVV10": 1.429, "r²SCAN": 1.196, "PBEsol": 1.126, "LDA": 1.341, "one-shot HSE06": 1.082, "spread_as_percent_of_the_main_value": 24}, "the_compound's_usual_phase": "monoclinic (P2₁/c)", "the_film's_energy_over_that_phase's_crystal_meV_per_cation": {"r²SCAN+rVV10": 326.8, "r²SCAN": 273.5, "PBEsol": 257.6, "LDA": 306.7, "one-shot HSE06": 247.4}}, "r²SCAN+rVV10_stress": {"about": "The film's stress beyond its crystal's, as the mean of its two faces. It's positive where a face would shrink, and x is along the cell's first axis.", "surface_stress_N_per_m": {"xx": 3.74, "yy": 2.28, "xy": 0.14}}, "levels_eV": {"the_top's_vacuum_over_the_bottom's": {"r²SCAN+rVV10": -0.01, "r²SCAN": -0.01, "PBEsol": -0.01, "LDA": -0.01}, "about_the_edges": "Against the vacuum beside each face. The film's own edges are its last filled and first empty levels, wherever in the film they lie. The crystal's edges are those of the bulk, placed by the mean potential at the middle layers' cations, so they leave out surface states and confinement.", "the_film's_own_edges": {"r²SCAN+rVV10": {"top": {"ionisation_energy": 6.82, "electron_affinity": 2.88}, "bottom": {"ionisation_energy": 6.83, "electron_affinity": 2.89}, "gap": 3.94}, "one-shot HSE06": {"top": {"ionisation_energy": 7.57, "electron_affinity": 2.43}, "bottom": {"ionisation_energy": 7.59, "electron_affinity": 2.44}, "gap": 5.14}}, "the_crystal's_edges": {"r²SCAN+rVV10": {"top": {"ionisation_energy": 7.21, "electron_affinity": 2.94}, "bottom": {"ionisation_energy": 7.22, "electron_affinity": 2.95}, "gap": 4.27}, "one-shot HSE06": {"top": {"ionisation_energy": 7.94, "electron_affinity": 2.5}, "bottom": {"ionisation_energy": 7.95, "electron_affinity": 2.51}, "gap": 5.45}}}, "r²SCAN+rVV10_structure": {"about": "Coordinations are Hoppe's effective ones, with their weighted bond lengths. An anion's charge is Bader's, with its hydrogens'. A face's anions are those down to 1.2 Å under its outer layer of cations.", "space_group_within_0.05_A": "P1", "its_cut_leaves_two_like_faces": true, "the_crystal": {"coordination": 6.7, "bond_A": 2.134, "bader_charge_e": 2.67, "anions": ["8 O on 3 cations at 2.09 Å, -1.31 e", "8 O on 4 cations at 2.20 Å, -1.36 e"]}, "layers_of_cations_from_the_top": {"coordination": [5.8, 6.8, 6.7, 6.7, 6.8, 5.8], "bond_A": [2.114, 2.134, 2.133, 2.133, 2.133, 2.115], "bader_charge_e": [2.63, 2.67, 2.67, 2.67, 2.67, 2.63]}, "spacings_between_them_A": [3.165, 3.153, 3.152, 3.151, 3.16], "their_changes_from_the_crystal's_percent": [0.6, 0.2, 0.2, 0.1, 0.4], "each_face's_anions_and_any_foreign_ones_inside": {"top": ["2 O on 2 cations at 1.97 Å, -1.21 e", "8 O on 3 cations at 2.14 Å, -1.33 e", "4 O on 4 cations at 2.19 Å, -1.36 e"], "bottom": ["2 O on 2 cations at 1.98 Å, -1.21 e", "8 O on 3 cations at 2.14 Å, -1.33 e", "4 O on 4 cations at 2.19 Å, -1.36 e"]}, "cell_A": [[13.452, 0.0, 0.0], [3.239, 6.537, 0.0], [0.0, 0.0, 32.2]], "fractional_positions": {"O": "0.7349 0.8525 0.7832; 0.2349 0.8525 0.7832; 0.9262 0.9851 0.7699; 0.4262 0.9851 0.7699; 0.6891 0.5013 0.7664; 0.1891 0.5013 0.7664; 0.0439 0.1617 0.7540; 0.5439 0.1617 0.7540; 0.9100 0.5257 0.7475; 0.4100 0.5257 0.7475; 0.2458 0.1731 0.7229; 0.7458 0.1731 0.7229; 0.5239 0.6968 0.7163; 0.0239 0.6968 0.7163; 0.6995 0.8231 0.7055; 0.1995 0.8231 0.7055; 0.8938 0.2380 0.6861; 0.3938 0.2380 0.6861; 0.0744 0.3508 0.6745; 0.5744 0.3508 0.6745; 0.8498 0.8772 0.6672; 0.3498 0.8772 0.6672; 0.6953 0.5215 0.6528; 0.1953 0.5215 0.6528; 0.0559 0.9000 0.6392; 0.5559 0.9000 0.6392; 0.8965 0.5465 0.6261; 0.3964 0.5465 0.6261; 0.6760 0.0732 0.6199; 0.1760 0.0732 0.6199; 0.8564 0.1896 0.6083; 0.3564 0.1896 0.6083; 0.0466 0.5943 0.5872; 0.5466 0.5943 0.5872; 0.2261 0.7218 0.5760; 0.7261 0.7218 0.5760; 0.0040 0.2463 0.5691; 0.5040 0.2463 0.5691; 0.8475 0.8918 0.5554; 0.3475 0.8918 0.5554; 0.2090 0.2663 0.5414; 0.7090 0.2663 0.5414; 0.0482 0.9164 0.5281; 0.5482 0.9164 0.5281; 0.8292 0.4392 0.5223; 0.3292 0.4392 0.5223; 0.0060 0.5619 0.5101; 0.5060 0.5619 0.5101; 0.1996 0.9604 0.4893; 0.6996 0.9604 0.4893; 0.8783 0.0883 0.4780; 0.3783 0.0883 0.4780; 0.1561 0.6137 0.4714; 0.6561 0.6137 0.4714; 0.9997 0.2588 0.4576; 0.4997 0.2588 0.4576; 0.3611 0.6330 0.4433; 0.8611 0.6330 0.4433; 0.2004 0.2835 0.4305; 0.7004 0.2835 0.4305; 0.9814 0.8060 0.4242; 0.4814 0.8060 0.4242; 0.1587 0.9295 0.4121; 0.6587 0.9295 0.4121; 0.3502 0.3305 0.3913; 0.8502 0.3305 0.3913; 0.5317 0.4541 0.3803; 0.0317 0.4541 0.3803; 0.3080 0.9826 0.3733; 0.8080 0.9826 0.3733; 0.1531 0.6247 0.3600; 0.6531 0.6247 0.3600; 0.5134 0.0023 0.3458; 0.0134 0.0023 0.3458; 0.3545 0.6517 0.3325; 0.8545 0.6517 0.3325; 0.1334 0.1757 0.3258; 0.6334 0.1757 0.3258; 0.3114 0.2871 0.3137; 0.8114 0.2871 0.3137; 0.5075 0.6939 0.2941; 0.0075 0.6939 0.2941; 0.6837 0.8286 0.2834; 0.1837 0.8286 0.2834; 0.4596 0.3546 0.2772; 0.9596 0.3546 0.2772; 0.3006 0.9956 0.2540; 0.8006 0.9956 0.2540; 0.6665 0.3565 0.2437; 0.1665 0.3565 0.2437; 0.5126 0.0289 0.2338; 0.0126 0.0289 0.2338; 0.2829 0.5383 0.2306; 0.7829 0.5383 0.2306; 0.4704 0.6680 0.2168; 0.9704 0.6680 0.2168", "Hf": "0.6070 0.8390 0.7550; 0.1070 0.8390 0.7550; 0.5847 0.3928 0.7381; 0.0847 0.3928 0.7381; 0.7556 0.2091 0.6574; 0.2556 0.2091 0.6574; 0.7336 0.7621 0.6438; 0.2336 0.7621 0.6438; 0.9062 0.5818 0.5596; 0.4062 0.5818 0.5596; 0.8857 0.1314 0.5459; 0.3857 0.1314 0.5459; 0.0586 0.9484 0.4613; 0.5586 0.9484 0.4613; 0.0376 0.4990 0.4484; 0.5376 0.4990 0.4484; 0.2102 0.3161 0.3643; 0.7102 0.3161 0.3643; 0.1918 0.8619 0.3496; 0.6918 0.8619 0.3496; 0.3659 0.6820 0.2618; 0.8659 0.6820 0.2618; 0.3422 0.2407 0.2530; 0.8422 0.2407 0.2530", "Zr": "0.8652 0.2838 0.7475; 0.3652 0.2838 0.7475; 0.8385 0.8428 0.7394; 0.3385 0.8428 0.7394; 0.0140 0.6663 0.6501; 0.5140 0.6663 0.6501; 0.9961 0.2106 0.6355; 0.4961 0.2106 0.6355; 0.6689 0.0291 0.5512; 0.1689 0.0291 0.5512; 0.1473 0.5795 0.5384; 0.6473 0.5795 0.5384; 0.3206 0.3965 0.4537; 0.8206 0.3965 0.4537; 0.2999 0.9457 0.4400; 0.7999 0.9457 0.4400; 0.4731 0.7651 0.3556; 0.9731 0.7651 0.3556; 0.4514 0.3170 0.3427; 0.9514 0.3170 0.3427; 0.6219 0.1326 0.2612; 0.1219 0.1326 0.2612; 0.5977 0.6830 0.2436; 0.0977 0.6830 0.2436"}}, "run_times": ["a crystal's r²SCAN+rVV10 relaxation in VASP, with steps from PET-MAD (12 atoms): 255 s on 16 vCPUs (AMD EPYC).", "a search of the faces with the learned potential PET-MAD, 4 runs (72 to 144 atoms): 281 to 2,001 s each on 16 vCPUs (AMD EPYC, Intel Xeon).", "a film's r²SCAN+rVV10 relaxation in VASP, with steps from PET-MAD (72 atoms): 932 s on 16 vCPUs (AMD EPYC).", "a film's r²SCAN+rVV10 relaxation in VASP, with steps from PET-MAD (144 atoms): 1,434 s on 32 vCPUs (Intel Xeon).", "relaxations with the learned potential PET-MAD (72 atoms): 47 s on 8 vCPUs (Intel Xeon).", "a film's single points in VASP, in r²SCAN+rVV10, r²SCAN, PBEsol and the LDA, with Bader's charges by critic2 (144 atoms): 3,478 s on 32 vCPUs (Intel Xeon).", "a film's one-shot HSE06 single point in VASP, after one in r²SCAN+rVV10 (144 atoms): 3,229 s on 32 vCPUs (AMD EPYC).", "a crystal's single points in VASP, in r²SCAN+rVV10, r²SCAN, PBEsol and the LDA, with Bader's charges by critic2 (24 atoms): 302 s on 8 vCPUs (AMD EPYC).", "a crystal's one-shot HSE06 single point in VASP, after one in r²SCAN+rVV10 (24 atoms): 278 s on 16 vCPUs (AMD EPYC).", "a crystal's single points in VASP, in r²SCAN+rVV10, r²SCAN, PBEsol and the LDA, with Bader's charges by critic2 (12 atoms): 322 s on 16 vCPUs (AMD EPYC).", "a crystal's one-shot HSE06 single point in VASP, after one in r²SCAN+rVV10 (12 atoms): 210 s on 8 vCPUs (AMD EPYC)."]}